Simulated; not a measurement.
{"material": "amorphous B₅₇Mg₃₁Si₁₂ oxide", "nominal_atomic_percent": {"B": 23.7, "Mg": 12.89, "O": 58.42, "Si": 4.99}, "how_its_cells_were_made": "The learned potential PET-MAD-S 1.6 cooled 6 melts of about 101 atoms (starting temperature 2700 to 3700 K) at 74 to 100 K/ps, with its pressure corrected to DFT's, to 45% of their starting temperature, and then to 300 K in a few ps. VASP, in r²SCAN+rVV10 without spin, then relaxed each glass's atoms and volume at 0 K. Springs kept the hot anions from pairing. So fast a quench leaves more disorder than a real glass has, and the composition may really crystallise or unmix.", "cell": "Number 2 of 6. One cell's values scatter about the glass's.", "atoms_in_the_cell": {"B": 24, "Mg": 13, "O": 59, "Si": 5}, "structure": {"method": "A learned potential's quench, last relaxed in r²SCAN+rVV10 by our DFT code.", "cubic_cell_side_angstrom": 10.372, "positions_angstrom": {"B": [[5.49, 4.2, 5.17], [0.47, 8.01, 8.8], [1.83, 2.54, 4.45], [4.04, 0.79, 7.24], [4.91, 6.29, 4.14], [3.52, 0.9, 1.2], [9.85, 2.19, 7.42], [5.22, 9.85, 0.36], [7.56, 8.64, 7.05], [2.35, 5.31, 10.09], [2.59, 9.34, 6.18], [4.21, 4.87, 1.2], [8.11, 10.14, 4.23], [7.69, 0.03, 0.21], [9.11, 9.68, 1.96], [5.88, 6.86, 7.2], [4.73, 2.69, 8.62], [5.86, 3.21, 1.84], [6.68, 2.24, 10.03], [6.53, 8.18, 3.4], [3.44, 0.89, 3.75], [10.09, 5.25, 1.38], [0.94, 3.36, 9.02], [1.29, 1.48, 0.52]], "Mg": [[9.81, 2.36, 2.67], [3.08, 8.25, 4.0], [2.9, 7.02, 7.67], [0.17, 0.48, 5.41], [10.22, 8.02, 5.58], [5.57, 5.4, 9.29], [5.27, 9.38, 5.46], [1.57, 0.44, 8.56], [0.5, 5.33, 7.43], [7.09, 1.21, 7.0], [2.56, 8.2, 0.37], [6.08, 7.51, 0.69], [10.09, 4.8, 4.13]], "O": [[0.65, 1.96, 4.24], [0.42, 6.84, 4.02], [6.38, 3.2, 5.36], [1.31, 8.98, 9.31], [1.84, 3.96, 4.55], [1.46, 9.32, 5.44], [4.79, 6.61, 7.9], [8.82, 9.79, 0.63], [2.9, 4.66, 0.8], [4.72, 3.92, 2.1], [4.97, 5.87, 0.76], [9.45, 5.43, 5.86], [8.65, 3.3, 3.94], [1.07, 2.19, 9.69], [3.95, 10.07, 4.08], [3.53, 6.09, 4.27], [6.32, 3.24, 0.52], [0.23, 1.05, 7.27], [6.55, 9.62, 0.07], [9.08, 5.24, 0.44], [4.45, 3.92, 8.9], [1.34, 4.63, 9.36], [6.75, 5.78, 6.92], [2.15, 8.11, 2.32], [0.78, 7.41, 7.59], [8.48, 0.17, 2.84], [8.53, 7.64, 6.75], [3.49, 8.32, 6.08], [2.99, 1.83, 4.67], [0.33, 3.35, 7.8], [3.25, 1.29, 2.45], [2.23, 5.54, 6.56], [2.49, 0.74, 0.3], [2.86, 0.0, 7.09], [8.58, 2.41, 7.24], [0.46, 1.34, 1.48], [6.89, 9.19, 4.24], [4.45, 8.75, 0.37], [10.01, 8.76, 2.37], [5.23, 7.6, 3.87], [4.81, 0.72, 0.75], [5.18, 0.56, 6.63], [7.15, 6.66, 9.67], [8.98, 5.49, 8.27], [7.07, 7.76, 2.3], [6.05, 2.12, 8.8], [6.44, 2.46, 2.81], [7.52, 1.02, 4.85], [5.82, 5.32, 4.39], [4.26, 4.09, 5.72], [2.63, 6.55, 9.65], [0.48, 6.41, 1.41], [6.23, 8.14, 6.8], [9.18, 9.6, 4.94], [3.78, 1.78, 8.15], [10.3, 4.25, 2.23], [7.68, 1.37, 10.36], [9.75, 7.59, 9.55], [7.77, 9.83, 7.48]], "Si": [[7.31, 2.5, 4.2], [8.72, 6.33, 9.67], [8.35, 6.0, 6.85], [0.65, 7.53, 2.57], [2.94, 4.91, 5.31]]}}, "density": {"method": "The volume that VASP's r²SCAN+rVV10 gave after the learned potential's quench.", "known_error": "It was 4% from the measured density (root mean square) in 45 oxide glasses and dense films.", "g_per_cm3": 2.47}, "thermal_conductivity": {"method": "Calculated by the harmonic theory of Allen and Feldman, in r²SCAN+rVV10 without spin, by our plane-wave PAW DFT code. That relaxed the cell's atoms again at its volume, to 0.003 eV/Å, and found its force constants by perturbation theory, at 500 eV and Γ. They were interpolated to 4×4×4 wavevectors, with the long-ranged forces of the Born charges. A mode's diffusivity sums its couplings to the others by the heat flux, and we gave that sum's delta function a Gaussian's standard deviation of 1.6 meV, which is four spacings of the lower half of the modes. The modes have Bose–Einstein statistics, and the structure is frozen at every temperature. Anharmonicity, the long free paths of sound waves, any electrons' heat and a film's interfaces are left out.", "known_error": "It usually reads low, and it failed its check on films. For about 55 bulk oxide glasses at room temperature, it gave a median 0.8 of the measured value, and 0.65 to 1.1 for eight in ten. About a quarter of those were measured as diffusivities, which we multiplied by our own heat capacities. For 19 oxide and nitride films the median was 0.8 too, but that range was 0.5 to 1.6, and it predicted the changes between one laboratory's films no better than assuming none. In–Zn and In–Ga–Zn oxides read 0.45 to 0.75, and no oxide of Hf or Zr could be checked. Other temperatures are nearly unchecked, and the cold values can be much lower still, as Si₃N₄'s was at 100 K.", "at_300_k_w_per_m_k": 0.845, "along_x_y_and_z_at_300_k_w_per_m_k": [0.95, 0.886, 0.699], "by_temperature_w_per_m_k": {"100 K": 0.428, "150 K": 0.594, "200 K": 0.708, "250 K": 0.787, "300 K": 0.845, "400 K": 0.925, "500 K": 0.977, "600 K": 1.01}}, "dielectric_response": {"method": "Perturbation theory in r²SCAN+rVV10 by our DFT code, on a shifted 2×2×2 mesh, with the ions' part from the harmonic modes at Γ. One soft mode can dominate that part in a cell.", "known_error": "These weren't themselves checked against measurements. In 356 oxide cells both constants were a median 2% above those of a method in VASP, whose static constant erred by about 25% against measured oxides. That one was 1.6 to 1.8 times too high for five of nine films with much La or Zr, and only 0.4 to 0.6 of the four highest measured constants, those of Nb₂O₅, SrTa₂O₆, LaLuO₃ and a bismuth borate.", "electronic_dielectric_constant": 2.47, "static_dielectric_constant": 5.69, "mean_born_charges_e": {"B": 2.18, "Mg": 2.07, "O": -1.61, "Si": 3.14}}, "run_times": ["r²SCAN+rVV10 relaxation, perturbation theory with a field and Allen–Feldman sums in our DFT code (101 atoms): 353 s on 16 vCPUs (AMD EPYC)."]}